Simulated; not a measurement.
{"formula": "Tl4WO5", "space_group": "I4/m", "property": "relaxed structure and formation energy", "method": {"name": "r²SCAN", "program": "our DFT code", "known_error": "On oxides and halides in our tests, it missed measured formation enthalpies by 0.07 eV per atom and volumes by 1% on average. Its competing phases and elements may have used any of our builds. Put on one zero, their energies agreed within 0.13 meV per atom in nine of ten, but about one magnetic run in fifty ended in another state."}, "notes": ["A learned potential took the relaxation's first steps, and DFT finished it. No distortion of lower symmetry was looked for, except any that an order of spins or orbitals brings, so the crystal may be unstable against one.", "The values with spin–orbit coupling rest on a further run, with no atom moved. All the others leave it out. In our tests on six compounds, our DFT code and VASP differed by 0.01 eV per atom on average in the coupling's effect on the formation energy.", "The hull is built from a list of measured and predicted phases of these elements, in the same method. Most of those were relaxed by a learned potential and then loosely by DFT, which in a few left the potential's cell as it was.", "In our tests the cohesive energies of 22 transition metals missed by 0.4 eV per atom on average, and a compound carries its elements' errors in proportion.", "Without spin–orbit coupling, which lowers free atoms of Tl, Pb, Bi and Po, the cohesive energy is too high.", "A label such as O1 counts that element's sites, in the structure's order.", "The formation energy is relative to hcp Tl, bcc W and O₂ molecules.", "Our list of phases has no other structure of this formula, so none was compared.", "The gap in r²SCAN is typically 20 to 30% too narrow, by our tests.", "With spin–orbit coupling a gap in r²SCAN is usually too narrow, so it needn't be nearer the real one than the gap without."], "structure": {"cell": {"a": 9.654, "c": 3.894}, "sites": [["Tl", "8h", 0.2007, 0.4091, 0], ["W", "2a", 0, 0, 0], ["O", "2b", 0, 0, 0.5], ["O", "8h", 0.1427, 0.8616, 0]], "relaxed_in": "r²SCAN", "before_relaxation": {"source": "a calculated one from the Alexandria database", "space_group": "I4/m", "cell": {"a": 9.853, "c": 3.956}, "sites": [["Tl", "8h", 0.1989, 0.4056, 0], ["W", "2a", 0, 0, 0], ["O", "2b", 0, 0, 0.5], ["O", "8h", 0.14, 0.859, 0]]}}, "values": {"formation_energy_eV_per_atom": -1.427, "energy_above_hull_meV_per_atom": 11, "cohesive_energy_eV_per_atom": 4.48, "band_gap_eV": 2.02, "gap_is_direct": false, "least_direct_gap_eV": 2.24, "density_g_per_cm3": 9.9, "volume_Å3_per_atom": 18.15, "magnetic_order": "none", "formation_energy_with_spin_orbit_eV_per_atom": -1.363, "band_gap_with_spin_orbit_eV": 1.89, "least_direct_gap_with_spin_orbit_eV": 2.08, "dimensions_of_bonding": 3, "is_polar": false, "nearest_neighbours_Å": {"W–O": 1.92, "Tl–O": 2.54}, "neighbours": {"Tl": "4 O (2 at 2.54, 1 at 2.64 and 1 at 3.02 Å) [TlO₄, all to one side, with angles of 58, 87, 100 and 120°; 2 more O at 3.31 Å]", "W": "6 O (4 at 1.92 and 2 at 1.95 Å) [WO₆ octahedron]", "O1": "2 W at 1.95 Å (180° apart) and 4 Tl at 3.02 Å", "O2": "1 W at 1.92 Å and 3 Tl (2 at 2.54 and 1 at 2.64 Å)"}, "shortest_distances_of_other_pairs_Å": {"Tl–Tl": 3.58, "Tl–W": 3.59, "W–W": 3.89}, "lowest_mixture_of_other_formulas": [{"formula": "Tl6WO6", "space_group": "R-3", "share_of_atoms": 0.65, "formation_energy_eV_per_atom": -1.264, "structure_is_by_analogy": true}, {"formula": "Tl2WO4", "space_group": "C2", "share_of_atoms": 0.35, "formation_energy_eV_per_atom": -1.761, "structure_is_by_analogy": true}], "energy_above_that_mixture_meV_per_atom": 11}, "notes_on_the_results": {"notes": ["Through its 4 O, Tl shares edges with 2 Tl and 2 W, and corners with 5 Tl (Tl–O–Tl 90 to 180°) and 1 W. Through its 6 O, W shares edges with 8 Tl, and corners with 4 Tl and 2 W (W–O–W 180°).", "No moments survive from a start with parallel spins.", "The band gap is indirect, from a point near k = (1, 0, 0.26) to a point near k = (0.27, 0.27, 0.14). The least direct gap lies at a point near k = (0.55, 0.4, 0). Here k is in the reciprocal axes of the conventional cell."]}, "run_times": {"relaxation_and_ground_state": ["The learned potential PET-MAD, first guess at the structure, which DFT may not use (10 atoms): 9 s on 4 vCPUs (Intel Xeon).", "Our DFT code, r²SCAN single point, 2 runs (10 atoms): 4 s (45 k-points) and 5 s (48 k-points, spin-polarised) on 4 vCPUs (Intel Xeon).", "Our DFT code, r²SCAN relaxation (10 atoms, 48 k-points, 7 steps): 10 s on 4 vCPUs (Intel Xeon).", "Our DFT code, r²SCAN relaxation (10 atoms, 320 k-points, 2 steps): 6 s on 16 vCPUs (Intel Xeon).", "Our DFT code, r²SCAN single point with band energies, 3 runs (10 atoms, 48 k-points): from 8 s (bands at 37 k-points) to 11 s (bands at 69 k-points) on 4 vCPUs (Intel Xeon), summing to 27 s.", "Our DFT code, r²SCAN+SOC single point with band energies, 2 runs (10 atoms, 45 k-points): 8 s (bands at 11 k-points) and 8 s (with a search for the band edges over many further k-points) on 16 vCPUs (Intel Xeon).", "Together these used 9.5 vCPU-minutes."]}}